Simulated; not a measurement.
{"formula": "Se", "space_group": "P2_12_12_1", "property": "relaxed structure and formation energy", "method": {"name": "r²SCAN+rVV10", "program": "dft", "known_error": "On crystals of molecules or chains in our tests, it missed measured formation enthalpies by 0.07 eV per atom and volumes by 3% on average. Its competing phases and elements may have used any of our builds. Put on one zero, their energies agreed within 0.13 meV per atom in nine of ten, but about one magnetic run in fifty ended in another state."}, "notes": ["The hull is built from a list of measured and predicted phases of these elements, in the same method. Most of those were relaxed by a learned potential and then loosely by DFT, which in a few left the potential's cell as it was.", "A label such as Se1 counts that element's sites, in the structure's order.", "The formation energy is relative to trigonal Se.", "The gap in r²SCAN+rVV10 is typically 20 to 30% too narrow, by our tests."], "values": {"formation_energy_eV_per_atom": 0.066, "energy_above_hull_meV_per_atom": 66, "cohesive_energy_eV_per_atom": 2.64, "band_gap_eV": 1.62, "gap_is_direct": false, "least_direct_gap_eV": 1.69, "density_g_per_cm3": 4.13, "volume_Å3_per_atom": 31.74, "magnetic_order": "none", "dimensions_of_bonding": 1, "is_polar": false, "nearest_neighbours_Å": {"Se–Se": 2.34}, "neighbours": {"Se1": "2 Se at 2.35 and 2.37 Å (100° apart)", "Se2": "2 Se at 2.34 Å (108° apart)", "Se3": "2 Se at 2.34 and 2.35 Å (105° apart)", "Se4": "2 Se at 2.34 and 2.37 Å (102° apart)"}}, "measured": ["Measured on Se (grey selenium): band gap 1.8 eV (300 K).", "Measured on Se (grey (trigonal), P3121): band gap 1.8 eV.", "Measured on Se (hexagonal, P3121): band gap 1.74 eV (300 K, direct).", "Measured on Se (P3121): cohesive energy 2.35 eV per atom (sublimation energy).", "Measured on Se (P3121): cohesive energy 54.3 kcal/mol, or 2.35 eV per atom.", "Measured on Se (P3121): cohesive energy 227.1 kJ/mol (atomisation enthalpy at 298 K).", "Measured on Se (phase not stated): density 4.81 g/cm³ (printed as specific gravity).", "Measured on Se (gray, P3121): density 4.809 g/cm³ (298 K).", "Measured on Se (phase not stated): density 4.79 g/cm³ (one of several solid forms).", "Measured on Se (amorphous, vitreous): formation enthalpy 5 kJ/mol (298 K).", "Measured on Se (amorphous): formation enthalpy 1.2 kcal/mol, or 0.052 eV/atom (298 K, glassy).", "Measured on Se (P3221): smallest direct gap 1.95 eV (at an unstated temperature).", "Measured on Se (P21/c): volume 29.81 Å³/atom (299 K, diffraction).", "Measured on Se (P21/c): volume 30.28 Å³/atom (diffraction).", "Measured on Se (P21/c): volume 28.47 Å³/atom (173 K, diffraction)."], "structure": {"cell": {"a": 6.366, "b": 7.363, "c": 10.836}, "sites": [["Se", "4a", 0.1006, 0.0642, 0.0545], ["Se", "4a", 0.1298, 0.5674, 0.1161], ["Se", "4a", 0.2627, 0.8475, 0.1818], ["Se", "4a", 0.2433, 0.5159, 0.914]], "relaxed_in": "r²SCAN+rVV10", "before_relaxation": {"source": "a calculated one from the Alexandria database", "space_group": "P2_12_12_1", "cell": {"a": 7.109, "b": 8.363, "c": 10.813}, "sites": [["Se", "4a", 0.0552, 0.0445, 0.0414], ["Se", "4a", 0.1226, 0.5999, 0.1166], ["Se", "4a", 0.2216, 0.86, 0.1673], ["Se", "4a", 0.2352, 0.5172, 0.9203]]}}, "notes_on_the_results": {"notes": ["DFT reaches this structure both by itself and after a learned potential has taken the relaxation's first steps. No distortion of lower symmetry was looked for, except any that an order of spins or orbitals brings, so the crystal may be unstable against one.", "The strongest bonds, judged by their lengths, form chains, and the shortest contact between those is Se–Se at 3.38 Å.", "Another structure of this formula, a measured one (COD 9008579) in space group P3_221, lies 66 meV per atom below the crystal. That structure has a formation energy of 0.000 eV per atom and 26.8 Å³ per atom, and is listed with 3 atoms in its primitive cell. On its own mesh of k-points, that structure's gap is 1.1 eV in r²SCAN+rVV10.", "No moments survive from a start with parallel spins.", "The band gap is indirect, from a point near k = (0, 0, 0.36) to a point near k = (0.27, 0.07, 0.23). At their nearest, the two edges' k-points lie 0.29 Å⁻¹ apart. The least direct gap lies at a point near k = (0.23, 0.06, 0.29). Here k is in the reciprocal axes of the conventional cell."]}, "run_times": {"relaxation_and_ground_state": ["The learned potential PET-MAD, first guess at the structure, which DFT may not use (16 atoms): 20 s on 4 vCPUs (Intel Xeon).", "r²SCAN+rVV10 single point, 2 runs (16 atoms, spin-polarised): 69 s (18 k-points) and 84 s (24 k-points) on 4 vCPUs (Intel Xeon).", "r²SCAN+rVV10 relaxation, 5 runs (16 atoms): from 17 s (18 k-points, 6 steps) to 35 s (18 k-points, 13 steps) on 16 vCPUs (Intel Xeon), summing to 2.3 min.", "r²SCAN+rVV10 single point with band energies, 4 runs (16 atoms, 24 k-points): from 17 s (bands at 30 k-points) to 32 s (bands at 46 k-points) on 16 vCPUs (Intel Xeon), summing to 97 s.", "Together these used 74 vCPU-minutes."]}}